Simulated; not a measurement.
{"molecule": "SnCl2(OH2)", "what": "The cross section and rate for the ionisation of aquadichlorotin by electrons, with its polarisability, in the gas", "formula": "H2Cl2OSn", "ligands": {"OH2": "aqua"}, "about": "Each species is calculated as one molecule in vacuum, in its lowest form found. Molecules are chosen to fill series, and some have never been made.", "series": ["The ions of MCl2(OH2), in the gas", "The ions of SnCl2L (L neutral), in the gas"], "method": {"structure": "The lowest form found of the neutral, a singlet, from starts that the learned potential OrbMol-v2 proposed. It was relaxed in ωB97X-D3(BJ), in PySCF.", "cross_section": "The binary-encounter-Bethe (BEB) model of Kim and Rudd (Phys. Rev. A 50, 3954), a formula with no fitted constant, on the binding and kinetic energies of Hartree–Fock orbitals from PySCF 2.15.1. Those are in def2-TZVP. The level with the largest share (92%) of the orbital that ωB97X-D3(BJ)'s ion lacks is moved to ωB97M-V's vertical ionisation energy, as is any that lies above that, and the others keep Hartree–Fock's energies, which are often too deep. The rates depend strongly on those levels, so they're rougher than the peak. It's the total over all the ions that a collision gives, but leaves out excitation followed by autoionisation. Orbitals of like energies are listed together. Atoms beyond Ne have that basis uncontracted, and SBKJC core potentials, after Huo and Kim (Chem. Phys. Lett. 319, 576). Ionisation from those cores is left out.", "on_G₀W₀'s_levels": "The same sum, on ωB97X-D3(BJ)'s orbitals in that basis, with their binding energies from PySCF's G₀W₀ (density-fitted, by analytic continuation), and with no level moved. Each estimates a band of the photoelectron spectrum, without spin–orbit coupling, though beyond about 20 eV a real band often breaks up into satellites. Levels that DFT puts deeper than 40 eV only keep DFT's energies, and are marked so. A level's make-up is Löwdin's, in the free atoms' orbitals.", "dipole_and_polarisability": "ωB97M-V without its VV10 term, in PySCF, with all electrons in x2c-TZVPPall and diffuse functions. The polarisability is the electronic part alone, from the dipole in small static fields."}, "checks_against_measurements": ["On 13 measured peak cross sections of main-group molecules (etchants, CO2 and halides of Si, Ga, Ge and Sn), BEB on Hartree–Fock's levels is off by a mean of 1.54 Å² (20.6%), and it misses the limits that were set beforehand (20% in values, 50% in their differences, and 85% of those with the right sign). Its mean signed error is -9.8%, and its largest is 3.71 Å². Its differences between related molecules are 38% off, and 10 of the 11 that are clearly not zero have the right sign. On those 13, BEB on G₀W₀'s levels is off by 22.7%, and misses the limits too. On 7 more (alcohols, oxides of nitrogen and C2H2), which are too few to judge, the two are off by 12.5% and 20.6%, or 16.1% and 19.5% with a rough value for SiMe4.", "The rates, and the cross sections away from the peak, aren't checked.", "On 240 measured photoelectron bands up to 20 eV, of 50 small closed-shell molecules with no metal (matched in order), G₀W₀ is off by a mean of 0.24 eV (1.6%) and at most 1.0 eV, which passes the limit of 3% that was set beforehand. On 58 measured first bands of closed shells, many with heavy atoms, G₀W₀ is off by a mean of 0.15 eV (1.3%) and at most 0.5 eV, which passes the limit of 3% that was set beforehand. Radicals' aren't checked.", "On 16 measured polarisabilities (of hydrides, halides, three metallocenes and OsO4), ωB97M-V is off by a mean of 0.31 Å³ (3.6%), which passes the limit of 6% that was set beforehand, as do its trends. It had no case like this one, so this counts as unchecked."], "vertical_ionisation_energy_eV": {"ωB97M-V": 9.74, "PBE0-D3(BJ)": 9.61, "r²SCAN-D4": 9.54, "B2GP-PLYP-D3(BJ)": 9.77, "CCSD(T)": 9.83}, "Hartree–Fock_orbitals_[binding_eV,kinetic_eV,electrons]": [[9.8, 16.7, 2, "moved to the ionisation energy"], [11.8, 23.7, 2], [12.3, 23.8, 4], [12.7, 20.7, 2], [13.3, 21.2, 2], [15.3, 35.3, 2], [17.4, 46.1, 2], [18.7, 46.9, 2], [21.6, 49.1, 2], [28.7, 14.1, 4], [39.0, 71.3, 2], [561.8, 794.4, 2]], "BEB_cross_section_Å²": {"10 eV": 0.0512, "12 eV": 0.479, "15 eV": 2.2, "20 eV": 5.16, "30 eV": 8.99, "50 eV": 11.9, "70 eV": 12.3, "100 eV": 11.7, "200 eV": 9.03, "500 eV": 5.18, "1000 eV": 3.11}, "its_peak": {"eV": 68, "Å²": 12.3}, "BEB_rate_coefficient_for_Maxwellian_electrons_m³_per_s": {"kT = 2 eV": {"value": 3.4e-16, "with_the_methods'_highest_and_lowest_ionisation_energies": [3.3e-16, 3.6e-16]}, "kT = 3 eV": {"value": 2.8e-15, "with_the_methods'_highest_and_lowest_ionisation_energies": [2.8e-15, 3e-15]}, "kT = 5 eV": {"value": 1.8e-14, "with_the_methods'_highest_and_lowest_ionisation_energies": [1.8e-14, 1.9e-14]}, "kT = 10 eV": {"value": 9.1e-14, "with_the_methods'_highest_and_lowest_ionisation_energies": [9.1e-14, 9.3e-14]}}, "on_G₀W₀'s_levels": {"G₀W₀_levels_[binding_eV,kinetic_eV,electrons,make-up]": [[9.8, 18.5, 2, "45% Cl 3p, 31% Sn 5s"], [11.0, 23.9, 2, "99% Cl 3p"], [11.4, 23.4, 2, "99% Cl 3p"], [11.6, 27.0, 2, "86% Cl 3p"], [11.9, 20.5, 2, "88% Cl 3p"], [12.5, 21.2, 2, "86% Cl 3p"], [14.0, 45.0, 2, "61% O 2p, 23% Cl 3p"], [15.9, 47.2, 2, "59% O 2p"], [17.0, 34.1, 2, "47% O 2p, 28% Sn 5s"], [20.4, 50.0, 2, "70% O 2p, 27% H 1s"], [24.2, 14.2, 4, "88% Cl 3s"], [34.0, 71.7, 2, "70% O 2s, 24% H 1s"], [525.1, 793.8, 2, "100% O 1s", "DFT's"]], "BEB_cross_section_Å²": {"10 eV": 0.0376, "12 eV": 0.655, "15 eV": 2.79, "20 eV": 6.07, "30 eV": 10.3, "50 eV": 13.3, "70 eV": 13.7, "100 eV": 13.0, "200 eV": 9.92, "500 eV": 5.66, "1000 eV": 3.39}, "its_peak": {"eV": 66, "Å²": 13.7}, "BEB_rate_coefficient_for_Maxwellian_electrons_m³_per_s": {"kT = 2 eV": 4.2e-16, "kT = 3 eV": 3.4e-15, "kT = 5 eV": 2.2e-14, "kT = 10 eV": 1.1e-13}, "agreement": "Its first level, at 9.79 eV, is 1% above ωB97M-V's vertical ionisation energy. Its peak is 12% above that on Hartree–Fock's levels, and its rate at kT = 3 eV is 22% above theirs."}, "in_ωB97M-V": {"dipole_moment_D": 2.73, "mean_polarisability_Å³": 11.8}, "atoms_in_ωB97X-D3(BJ)_Å": "Sn 0.000 0.000 0.000; Cl 1.136 -0.523 -2.047; Cl 1.643 -0.894 1.503; O -0.565 -2.327 -0.156; H 0.034 -2.709 0.503; H -0.184 -2.554 -1.018", "run_times": ["ωB97X-D3(BJ) relaxations of a neutral species, with its vibrations, and its single points in four functionals and with spin–orbit coupling, and its ions at that structure, its Hartree–Fock orbitals and its dipole in small fields, in PySCF (6 atoms): 368 s on 4 vCPUs (AMD EPYC).", "ωB97X-D3(BJ) single points of a neutral and its cation, with the neutral's Hartree–Fock orbitals and G0W0 levels, in PySCF (6 atoms): 52 s on 4 vCPUs (Intel Xeon)."]}